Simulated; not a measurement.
{"formula": "Nb12Au3Al", "space_group": "Pmmm", "property": "electric field gradients and quadrupole couplings", "method": {"name": "r²SCAN", "program": "dft", "known_error": "In our tests on 74 crystals, 83 quadrupole couplings of various elements lay typically 10% from the measured ones, and within 25% four times in five, though small ones can be far off."}, "notes": ["The gradients are for atoms at rest. Vzz is the tensor's principal value of largest size. A coupling is the size of eQVzz/h, for the isotope's tabulated quadrupole moment Q (Stone, IAEA, INDC(NDS)-0833, 2021). A site's number counts its element's sites in the structure's order. The gradients are calculated with harder PAW data than usual, which can change the gradients at elements other than Au by about a tenth.", "Spin–orbit coupling is left out, which can move the gradients at and beside Au. In our tests it moved some heavy elements' by next to nothing, and Bi's in Bi₂Se₃ by over half."], "caution": "Some of these results are doubtful; see the notes after them.", "values": {"sites": {"Nb1": {"Vzz_1e21_V_per_m2": 6.96, "asymmetry": 0.07, "isotope": "93Nb", "quadrupole_coupling_size_MHz": 53.8, "highest_NQR_line_MHz": 8.97}, "Nb2": {"Vzz_1e21_V_per_m2": 10.3, "asymmetry": 0.16, "isotope": "93Nb", "quadrupole_coupling_size_MHz": 79.8, "highest_NQR_line_MHz": 13.3}, "Nb3": {"Vzz_1e21_V_per_m2": 9.76, "asymmetry": 0.22, "isotope": "93Nb", "quadrupole_coupling_size_MHz": 75.5, "highest_NQR_line_MHz": 12.5}, "Nb4": {"Vzz_1e21_V_per_m2": 7.81, "asymmetry": 0.35, "isotope": "93Nb", "quadrupole_coupling_size_MHz": 60.4, "highest_NQR_line_MHz": 9.97}, "Nb5": {"Vzz_1e21_V_per_m2": 7.79, "asymmetry": 0.16, "isotope": "93Nb", "quadrupole_coupling_size_MHz": 60.3, "highest_NQR_line_MHz": 10.0}, "Al": {"Vzz_1e21_V_per_m2": -0.49, "asymmetry": 0.89, "isotope": "27Al", "quadrupole_coupling_size_MHz": 1.75, "highest_NQR_line_MHz": 0.47}}}, "structure": {"cell": {"a": 5.203, "b": 5.217, "c": 10.421}, "sites": [["Nb", "2i", 0.2479, 0, 0], ["Nb", "2j", 0.2536, 0, 0.5], ["Nb", "2r", 0, 0.5, 0.1218], ["Nb", "2r", 0, 0.5, 0.3707], ["Nb", "4v", 0.5, 0.2506, 0.2561], ["Au", "1f", 0.5, 0.5, 0], ["Au", "2q", 0, 0, 0.2481], ["Al", "1h", 0.5, 0.5, 0.5]], "relaxed_in": "r²SCAN", "starting_structure": "a guess, made by putting other elements into another crystal's structure, and relaxing or resizing it with learned potentials"}, "ground_state": {"method": "r²SCAN", "program": "dft", "energy_above_hull_meV_per_atom": 6, "magnetic_order": "none"}, "notes_on_the_results": {"notes": ["At Au2, a coarser mesh of k-points changes the gradient by 25%.", "By Löwdin's projections, Au1's d orbitals hold 9.41 electrons, and dxy + dx²−y² − (dxz + dyz)/2 − dz² is +0.01, with z along the axis of Vzz; Au2's d orbitals hold 9.39 electrons, and dxy + dx²−y² − (dxz + dyz)/2 − dz² is 0.00, with z along the axis of Vzz. These counts move charge from anions to cations, so they compare only between sites with like neighbours, and to about 0.03 electron. A positive imbalance makes Vzz more positive, but uneven p orbitals, which aren't counted, often outweigh it.", "At Nb1, Nb2, Nb3, Nb4, Nb5 and Al, a coarser mesh of k-points may change the gradient by up to a quarter, or by 0.04 × 10²¹ V/m² where it is small.", "Where the asymmetry is near 1, Vzz's sign and axis say little."]}, "run_times": {"this_property": ["r²SCAN single point with electric field gradients, 2 runs (16 atoms, 800 eV cutoff): 26 s (320 k-points) and 63 s (648 k-points) on 16 vCPUs (AMD EPYC).", "r²SCAN single point (16 atoms, 320 k-points): 22 s on 16 vCPUs (AMD EPYC).", "Together these used 30 vCPU-minutes."]}}